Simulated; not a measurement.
{"guest": "H", "face": "NiSi₂(111)", "about": "H on the face and between the atoms under it. That bears on whether it gathers at the face of a growing film of NiSi2, or is buried in it. The face was cut from the crystal with a = 5.44 Å, with Si outermost.", "coverage": "5 H atoms in the cell, or 9.8 on each nm². One goes under the face while the others stay on their sites.", "method": "Plane-wave PAW DFT in VASP 6.6.1, with its usual datasets at 450 eV. rev-vdW-DF2 made the structures, from the proposals of the learned potential PET-MAD. RPBE, BEEF-vdW and r²SCAN+rVV10 are single points on those, with all lengths scaled to each one's own lattice. The face is an ideal one, in a small cell with no other defect, and energies are electronic unless they say otherwise. The slab is Ni16Si32, 10.9 Å thick with its lowest 16 atoms held, in a cell of 0.51 nm² by 24.5 Å. Its k-mesh is 3×3 for structures and 5×5 for energies, which are extrapolated from a Gaussian smearing of 0.2 eV, and have a dipole correction. The slab's runs have no spin, and each state was tested for a magnet from one start in rev-vdW-DF2. Against rev-vdW-DF2's, lengths are +0.8% in RPBE, +0.3% in BEEF-vdW, -1.0% in r²SCAN+rVV10. A depth is measured from the surface that a ball of radius 4 Å traces as it rolls over the film's nuclei. An atom is on the face where that is negative, shallow down to 2.58 Å, and deep from there to 5.16 Å.", "search": "PET-MAD relaxed 64 layers on the lone atom's sites, and DFT 3 of them. The layer is the lowest whose atoms all stay apart and on the face. The atom that goes under is PET-MAD's most weakly bound, among those whose removal moves no other by over 0.9 Å, if there are any. PET-MAD relaxed 159 starts of that atom, on the face and under it, and found 15 minima that leave the other atoms on their sites. DFT relaxed the lowest few of each zone, and also started in up to three shallow holes where PET-MAD has no minimum. A zone's state is the lowest that ended there. Any structure in which whole planes of the film had slid was set aside, even if lower, since these values are for the unfaulted film. PET-MAD then tried 13 bands between near minima, and 48 pushes of the atom. A top is the highest saddle that DFT converged on the lowest route that was found between two states, and was followed down on both sides. A route may begin at any site on the face whose depth is less than −0.8 Å, since moves along the face are taken to be easier. A lower state or route may exist, and a hop this near the face needn't have the bulk's barrier.", "known_errors": ["Our check against measurements, mostly quoted ones, had only lone atoms in pure metals, with no halogen and only two on a lattice site. It added the interstitials' zero-point energies. For the deepest H's energy against the enthalpy of solution in the bulk, in 14 cases (H), rev-vdW-DF2 was off by a mean 0.11 eV (24% of their mean size), and by 21% in the changes between them, which met our mark. The first figure is 42% in RPBE, 52% in BEEF-vdW and 23% in r²SCAN+rVV10. For the face's state against the deepest, beside the enthalpy of segregation, in 15 cases (C, S, Si and H), rev-vdW-DF2 was off by a mean 0.29 eV (23% of their mean size), and by 56% in the changes between them, which missed our mark. The first figure is 25% in RPBE, 25% in BEEF-vdW and 30% in r²SCAN+rVV10. Those on a lattice site were off by 0.70 eV (50%) and 0.75 eV (79%), against measurements that we had marked beforehand as weak.", "For the barriers against measured ones, most of which are of diffusion in the bulk and were set beside the inner hop's, in 15 cases (C, H, N and O), rev-vdW-DF2 was off by a mean 0.24 eV (18% of their mean size), and by 34% in the changes between them, which missed our mark. The first figure is 17% in RPBE, 19% in BEEF-vdW and 19% in r²SCAN+rVV10.", "In random samples, the differences between a case's states and tops moved by a mean 0.01 eV (1% of their mean size) and at most 0.10 eV, in 174 cases, with two more k-points each way in rev-vdW-DF2. Lone atoms' formation energies then moved by a mean 0.01 eV (1% of their mean size) and at most 0.14 eV, in 171 cases. The Bader charges' grid wasn't tested.", "Our DFT code, a second code with its own datasets, differed on the energies between states and tops by a mean 0.02 eV (1% of their mean size) and at most 0.14 eV, in 122 cases, and in r²SCAN+rVV10 by a mean 0.02 eV (1% of their mean size) and at most 0.15 eV, in 122 cases. It didn't repeat the formation energies.", "On lattice sites, a larger slab moved those differences in rev-vdW-DF2 by a mean 0.11 eV (13% of their mean size) and at most 0.53 eV, in 18 cases, and the formation energies by a mean 0.09 eV (5% of their mean size) and at most 0.59 eV, in 20 cases.", "Between the atoms, a larger slab moved those differences in rev-vdW-DF2 by a mean 0.08 eV (4% of their mean size) and at most 0.37 eV, in 9 cases, and the formation energies by a mean 0.05 eV (4% of their mean size) and at most 0.20 eV, in 9 cases.", "With three times the starts, on the same potential, 1 of 119 states and 1 of 15 tops were new or over 0.05 eV lower."], "states": {"on the face": {"mean_formation_energy_eV": {"from": "½ H2, in the gas", "rev-vdW-DF2": -0.18, "RPBE": -0.1, "BEEF-vdW": -0.12, "r²SCAN+rVV10": -0.29, "range": "0.19 eV, 110% of their mean size", "signs": "agree"}, "in_rev-vdW-DF2": {"depth_Å": -1.33, "height_over_the_clean_face's_outermost_atoms_Å": 0.74, "nearest_neighbours_Å": {"Ni": [1.54], "Si": [1.86]}, "nearest_other_guest_Å": 2.2, "bader_charge_e": -0.28, "largest_move_of_a_film_atom_Å": 0.19, "strain_energy_of_the_film_without_its_guests_on_the_structures_mesh_eV": 0.34, "wavenumbers_cm-1": "476 654 1744", "it_and_its_neighbours_Å": "H 0.00 0.00 0.74; Ni 0.00 -0.51 -0.71; Si 0.00 1.74 0.08; H 1.99 -1.73 1.48; H 0.00 2.05 1.55; H -1.99 -1.73 1.48; H -3.84 1.62 1.44"}}, "shallow": {"energy_over_that_on_the_face_eV": {"rev-vdW-DF2": 1.09, "RPBE": 1.04, "BEEF-vdW": 1.06, "r²SCAN+rVV10": 1.21, "range": "0.17 eV, 15% of their mean size", "signs": "agree"}, "in_rev-vdW-DF2": {"depth_Å": 1.69, "height_over_the_clean_face's_outermost_atoms_Å": -2.22, "nearest_neighbours_Å": {"Ni": [1.67, 1.93], "Si": [1.74, 1.77]}, "nearest_other_guest_Å": 4.22, "bader_charge_e": -0.43, "largest_move_of_a_film_atom_Å": 0.58, "strain_energy_of_the_film_without_its_guests_on_the_structures_mesh_eV": 1.05, "wavenumbers_cm-1": "512 886 1196", "it_and_its_neighbours_Å": "H 0.00 0.00 -2.22; Ni 0.00 1.07 -0.93; Si 0.00 1.41 -3.24; Si 0.00 -1.24 -0.96; Ni 0.00 -0.88 -3.94; H 0.00 3.14 1.52; H 1.94 0.14 1.53; H 0.00 -3.43 1.64; H -1.94 0.14 1.53"}}, "deep": {"energy_over_that_on_the_face_eV": {"rev-vdW-DF2": 1.54, "RPBE": 1.47, "BEEF-vdW": 1.49, "r²SCAN+rVV10": 1.77, "range": "0.30 eV, 19% of their mean size", "signs": "agree"}, "in_rev-vdW-DF2": {"depth_Å": 3.3, "height_over_the_clean_face's_outermost_atoms_Å": -3.78, "nearest_neighbours_Å": {"Ni": [1.6], "Si": [1.65, 1.69]}, "nearest_other_guest_Å": 5.49, "bader_charge_e": -0.58, "largest_move_of_a_film_atom_Å": 0.34, "strain_energy_of_the_film_without_its_guests_on_the_structures_mesh_eV": 0.95, "wavenumbers_cm-1": "207 1167 1484", "it_and_its_neighbours_Å": "H 0.00 0.00 -3.78; Ni -0.83 1.36 -3.83; Si 1.33 0.37 -2.89; Si -1.02 -0.97 -4.71; H -2.75 2.57 1.56; H -0.85 -0.79 1.59; H 1.10 2.71 1.60; H 3.15 -0.82 1.60"}}}, "barriers": {"rates": "By transition-state theory for one atom, at kT/h over the highest in free energy of the top and the two states, with no tunnelling or count of equivalent paths. Only that atom vibrates, harmonically and as in rev-vdW-DF2, with modes under 50 cm⁻¹ raised to that. At a top it has the two modes across its own motion.", "°C": [200, 300, 400], "from the face to the shallow state": {"route": "PET-MAD's route has 1 saddle.", "inward": {"barrier_eV": {"rev-vdW-DF2": 1.35, "RPBE": 1.35, "BEEF-vdW": 1.38, "r²SCAN+rVV10": 1.52, "range": "0.17 eV, 12% of their mean size"}, "rev-vdW-DF2_zero_point_change_to_the_top_eV": -0.03, "rev-vdW-DF2_prefactor_at_300_°C_per_s": "8.4e+12", "log10_rate_constant_per_s": {"rev-vdW-DF2": [-1.2, 1.3, 3.0], "RPBE": [-1.2, 1.3, 3.1], "BEEF-vdW": [-1.5, 1.0, 2.8], "r²SCAN+rVV10": [-3.0, -0.2, 1.8], "range": [1.8, 1.5, 1.3]}}, "outward": {"barrier_eV": {"rev-vdW-DF2": 0.26, "RPBE": 0.31, "BEEF-vdW": 0.32, "r²SCAN+rVV10": 0.3, "range": "0.06 eV, 20% of their mean size"}, "rev-vdW-DF2_zero_point_change_to_the_top_eV": -0.01, "rev-vdW-DF2_prefactor_at_300_°C_per_s": "9.2e+12", "log10_rate_constant_per_s": {"rev-vdW-DF2": [10.2, 10.8, 11.1], "RPBE": [9.7, 10.3, 10.7], "BEEF-vdW": [9.6, 10.3, 10.7], "r²SCAN+rVV10": [9.8, 10.4, 10.8], "range": [0.6, 0.5, 0.4]}}, "top_in_rev-vdW-DF2": {"depth_Å": 0.89, "height_over_the_clean_face's_outermost_atoms_Å": -1.29, "nearest_neighbours_Å": {"Ni": [1.5], "Si": [1.79, 1.86]}, "nearest_other_guest_Å": 2.97, "bader_charge_e": -0.41, "largest_move_of_a_film_atom_Å": 0.37, "strain_energy_of_the_film_without_its_guests_on_the_structures_mesh_eV": 0.64, "wavenumbers_cm-1": "646 1785", "it_and_its_neighbours_Å": "H 0.00 0.00 -1.29; Ni 1.35 0.53 -0.92; Si -0.70 -0.71 0.20; Si -0.58 1.76 -1.45; H -2.33 2.82 1.54; H -0.32 -0.44 1.63; H 1.34 2.67 1.49; H 3.19 -0.51 1.49"}, "minima_on_its_two_sides_in_rev-vdW-DF2": {"outer": {"is": "on the face", "depth_Å": -1.34, "eV_against_the_top_on_the_structures_mesh": -1.34}, "inner": {"is": "shallow", "depth_Å": 1.48, "eV_against_the_top_on_the_structures_mesh": -0.16}}}, "from the shallow state to the deep state": {"route": "PET-MAD's route has 1 saddle. DFT tried the tops of 2 routes.", "inward": {"barrier_eV": {"rev-vdW-DF2": 0.45, "RPBE": 0.44, "BEEF-vdW": 0.44, "r²SCAN+rVV10": 0.56, "range": "0.12 eV, 25% of their mean size"}, "rev-vdW-DF2_zero_point_change_to_the_top_eV": 0.0, "rev-vdW-DF2_prefactor_at_300_°C_per_s": "7.9e+12", "log10_rate_constant_per_s": {"rev-vdW-DF2": [8.0, 8.9, 9.5], "RPBE": [8.1, 9.0, 9.6], "BEEF-vdW": [8.1, 9.0, 9.6], "r²SCAN+rVV10": [6.9, 8.0, 8.7], "range": [1.2, 1.0, 0.9]}}, "outward": {"barrier_eV": {"rev-vdW-DF2": 0.0, "RPBE": 0.0, "BEEF-vdW": 0.01, "r²SCAN+rVV10": 0.0, "range": "0.01 eV, of values near zero"}, "rev-vdW-DF2_zero_point_change_to_the_top_eV": -0.01, "rev-vdW-DF2_prefactor_at_300_°C_per_s": "4.8e+12", "log10_rate_constant_per_s": {"rev-vdW-DF2": [12.8, 12.8, 12.8], "RPBE": [12.8, 12.8, 12.8], "BEEF-vdW": [12.7, 12.7, 12.7], "r²SCAN+rVV10": [12.8, 12.8, 12.8], "range": [0.1, 0.1, 0.1]}}, "top_in_rev-vdW-DF2": {"depth_Å": 3.18, "height_over_the_clean_face's_outermost_atoms_Å": -3.64, "nearest_neighbours_Å": {"Ni": [1.58], "Si": [1.65, 1.69]}, "nearest_other_guest_Å": 5.33, "bader_charge_e": -0.58, "largest_move_of_a_film_atom_Å": 0.32, "strain_energy_of_the_film_without_its_guests_on_the_structures_mesh_eV": 0.95, "wavenumbers_cm-1": "1265 1397", "it_and_its_neighbours_Å": "H 0.00 0.00 -3.64; Ni 0.83 -1.34 -3.82; Si 1.04 1.05 -2.90; Si -1.28 -0.30 -4.71; H 0.95 3.22 1.60; H 2.97 -0.31 1.60; H 0.92 -3.58 1.56; H -1.04 -0.26 1.58"}, "minima_on_its_two_sides_in_rev-vdW-DF2": {"outer": {"is": "shallow", "depth_Å": 1.7, "eV_against_the_top_on_the_structures_mesh": -0.45}, "inner": {"is": "deep", "depth_Å": 3.94, "eV_against_the_top_on_the_structures_mesh": -0.06}}}}, "run_times": ["rev-vdW-DF2 single points on a crystal at several volumes in VASP (3 atoms): 471 s on 16 vCPUs (AMD EPYC).", "RPBE single points on a crystal at several volumes in VASP (3 atoms): 51 s on 16 vCPUs (AMD EPYC).", "BEEF-vdW single points on a crystal at several volumes in VASP (3 atoms): 430 s on 16 vCPUs (AMD EPYC).", "r²SCAN+rVV10 single points on a crystal at several volumes in VASP (3 atoms): 172 s on 16 vCPUs (AMD EPYC).", "a search with the learned potential PET-MAD, 9 runs (48 to 53 atoms): 15 to 683 s each on 16 vCPUs (AMD EPYC, Intel Xeon).", "rev-vdW-DF2 relaxation of a slab in VASP, with the learned potential PET-MAD choosing the steps, 17 runs (48 to 53 atoms): 214 to 569 s each on 16 vCPUs (AMD EPYC, Intel Xeon).", "rev-vdW-DF2 single point on a slab in VASP, with Bader's charges by critic2, 10 runs (48 to 53 atoms): 277 to 613 s each on 16 vCPUs (AMD EPYC, Intel Xeon).", "RPBE, BEEF-vdW and r²SCAN+rVV10 single points on a slab in VASP, 6 runs (48 to 53 atoms): 1,494 to 2,574 s each on 16 vCPUs (AMD EPYC, Intel Xeon).", "rev-vdW-DF2 test for spin in VASP (48 atoms): 600 s on 16 vCPUs (AMD EPYC).", "rev-vdW-DF2 test for spin, force constants of a guest, and single point without it in VASP, 5 runs (53 atoms): 1,119 to 1,455 s each on 16 vCPUs (AMD EPYC).", "rev-vdW-DF2 search for a saddle in VASP, with the learned potential PET-MAD choosing the steps, 3 runs (53 atoms): 552 to 699 s each on 16 vCPUs (Intel Xeon).", "rev-vdW-DF2 relaxations from a saddle's two sides in VASP, with the learned potential PET-MAD choosing the steps (53 atoms): 1,051 s on 16 vCPUs (AMD EPYC).", "rev-vdW-DF2 band between two minima in VASP, with the learned potential PET-MAD choosing the steps, 2 runs (53 atoms): 2,238 to 2,986 s each on 32 vCPUs (Intel Xeon).", "rev-vdW-DF2 relaxation of a molecule, and its single points in four functionals, in VASP (2 atoms): 132 s on 16 vCPUs (AMD EPYC)."]}